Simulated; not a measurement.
{"formula": "RbCrP2Se6S", "space_group": "C2", "property": "band gap", "method": {"name": "HSE06, without phonons or spin–orbit coupling", "program": "dft", "known_error": "In our tests on 44 magnetic insulators of 3d metals, HSE06 missed the measured gap, mostly an edge of absorption, by 0.7 eV on average, and was usually too wide."}, "notes": ["Whether the gap is direct is judged in the zone of the magnetic cell, which is twice as large as the crystal's primitive cell and folds its bands.", "HSE06 can open a false gap in a magnetic chalcogenide, pnictide or intermetallic compound of V, Cr, Fe, Co or Ni that is really a metal, or make a real gap far too wide: in one of our tests three times the measured one.", "The remaining notes are on the crystal's structure and ground state.", "r²SCAN+rVV10 can choose the wrong magnetic order, or give one to a crystal that really has none."], "structure": {"cell": {"a": 8.91, "b": 10.176, "c": 6.601, "beta": 98.9}, "sites": [["Rb", "2a", 0, 0, 0], ["Cr", "2b", 0, 0.5597, 0.5], ["P", "4c", 0.1981, 0.2131, 0.5748], ["Se", "4c", 0.1466, 0.3898, 0.7371], ["Se", "4c", 0.1591, 0.5812, 0.2168], ["Se", "4c", 0.1835, 0.73, 0.69], ["S", "2b", 0, 0.0913, 0.5]], "relaxed_in": "r²SCAN+rVV10", "starting_structure": "a calculated one from the Open Quantum Materials Database"}, "values": {"band_gap_eV": 2.44, "gap_type": "indirect", "least_direct_gap_eV": 2.48}, "ground_state": {"method": "r²SCAN+rVV10", "program": "dft", "energy_above_hull_meV_per_atom": 4, "band_gap_eV": 1.74, "magnetic_order": "antiferromagnetic"}, "run_times": {"this_property": ["HSE06 single point with band energies (22 atoms, 12 k-points, bands at 8 k-points, spin-polarised): 1.8 min on 16 vCPUs (Intel Xeon)."]}}